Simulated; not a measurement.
{"material": "amorphous SiO₂/largely crystalline HfO₂ with an oxide layer of 75% La and 25% Rb", "family": "dipole layers between amorphous silica and largely crystalline hafnia", "design": {"dopant": "Rb", "codopant": "La", "share": 75}, "added_cations_1e14_per_cm2": {"La": 5.44, "Rb": 1.81}, "method": "Learned potentials made this structure. NEP89 quenched the two films, and PET-MAD relaxed them, and then, with every mass set to 25 u, melted the middle of the stack at 5000 K, held it at 3200 K for 4.5 ps, cooled it to 1400 K in 9 ps and then to 100 K, and relaxed it. r²SCAN at 500 eV (PAW, Γ point, dipole correction) then relaxed it for up to 12 steps, towards 0.12 eV/Å. Atoms tagged 0 stayed where the potentials put them, and those tagged 2 moved as one body. The undoped stacks' and crystalline oxides' values were calculated beforehand in the DFT code, with the same PAW files. A threshold shift is the vacuum step of a blank, which is the same stack with a layer of HfO₂, less this stack's.", "check_against_measurements": "This method missed its check: for six elements, differences between mean shifts were 0.32 V off, where 0.25 was allowed and predicting no change gives 0.44. That supports a large change's direction, and not its size. The other quantities are unchecked. No measured shift was compared for Rb.", "limits": "There is no silicon channel, gate metal or fixed charge, and the layer was put at the interface by hand. The potentials have no explicit long-range electrostatics. PET-MAD's energies favour large dipoles more than r²SCAN's do, so it probably exaggerates differences between layers. The slab's free faces can set its gap. The melt's height is fixed by an assumed volume for each oxide, which the added thickness mostly repeats.", "note": "This is one small glass. Its step scatters from glass to glass by 0.6 to 1.2 V, depending on the layer, so only the mean of many is a prediction. A state's shares are as the DFT code divides it among the atoms, and another division would give other shares.", "zero_of_the_shifts": "The blank only adds HfO₂ to HfO₂, which should shift nothing, yet its vacuum step lies 0.26 ± 0.05 V from that of the stack with no layer, for an unknown cause. So the zero of these shifts is unsure by about that much, and those from the blank were mostly more negative than the measured ones.", "threshold_shift_of_all_cells_V": {"mean": -1.153, "standard_error": 0.085, "cells": 126, "mean_from_the_stack_with_no_layer": -0.885}, "r2SCAN": {"vacuum_step_hafnia_less_silica_eV": -0.281, "slab_gap_eV": 4.237, "highest_filled_state_shares": {"O": 0.96, "Si": 0.0, "Hf": 0.04, "La": 0.0, "Rb": 0.0}, "lowest_empty_state_shares": {"O": 0.63, "Si": 0.16, "Hf": 0.02, "La": 0.13, "Rb": 0.05}, "threshold_shift_V": -2.105, "largest_force_left_eV_per_angstrom": 1.32, "dopants": {"La": {"effective_coordination_number": 5.57, "oxygen_bond_angstrom": 2.399, "share_of_its_oxygens_on_Si": 0.58, "share_of_its_oxygens_on_Hf": 0.5}, "Rb": {"effective_coordination_number": 5.87, "oxygen_bond_angstrom": 3.003, "share_of_its_oxygens_on_Si": 0.92, "share_of_its_oxygens_on_Hf": 0.23}}, "Si_O_Si_bridges": 40, "oxygens_on_one_Si": 16, "O_O_bonds": 0}, "structure_from_the_learned_potentials": {"cell_angstrom": [10.5, 10.5, 29.0], "elements": "O Si Si Si O O O Si O O O Si Si O Si O Si Si Si O Si O O Si O O O Si Si O O O O O Si O O Si O O Si O O O O Si O O Si O O O O Si O Si O O O Si Si O O Si O O O O O O O O Hf O O Hf O O O O Hf O O Hf Hf O Hf O O O Hf O Hf O O O O O Hf O Hf O O O Hf O O Hf O O Hf Hf O O Hf O O O O Hf Hf O O O O Hf O Hf O O Hf O O O Hf O O O Hf O Hf O O Hf La La O La La O O O La La O O O O Rb Rb O O", "tags": "111000111110010001101110010110011100010110000011001010110000011100100001212122111212211222111112212121112212111121222211221111222212112222221121111111111111111111", "positions_angstrom": [[2.97, 7.489, 13.994], [4.199, 3.813, 11.275], [6.773, 6.873, 8.935], [1.159, 3.825, 5.813], [6.919, 7.622, 5.829], [6.469, 1.469, 6.05], [10.069, 4.411, 9.829], [8.473, 4.321, 10.281], [3.192, 2.243, 15.335], [9.729, 0.746, 9.986], [4.458, 0.514, 10.842], [8.874, 3.632, 6.139], [10.361, 4.846, 8.314], [6.073, 1.097, 13.165], [3.841, 4.795, 5.617], [1.033, 4.197, 7.4], [7.846, 0.888, 6.728], [8.188, 1.303, 9.722], [3.352, 10.007, 10.138], [4.77, 3.497, 5.218], [5.684, 6.599, 11.715], [8.029, 2.895, 9.63], [9.637, 7.953, 14.862], [8.081, 8.376, 6.713], [1.217, 0.791, 8.05], [8.405, 4.255, 11.859], [1.856, 8.238, 7.231], [4.425, 2.852, 16.111], [0.491, 0.023, 9.241], [8.982, 2.022, 6.432], [10.392, 9.069, 8.683], [4.632, 5.358, 11.65], [6.039, 7.329, 10.307], [6.824, 6.172, 12.75], [2.26, 1.358, 6.947], [3.602, 4.779, 7.216], [3.718, 9.927, 8.441], [9.878, 1.746, 15.236], [2.317, 4.683, 5.025], [5.57, 2.882, 11.422], [5.78, 1.246, 11.596], [7.567, 8.204, 8.272], [1.594, 2.268, 5.799], [10.159, 4.002, 5.187], [4.715, 6.122, 5.296], [6.066, 3.047, 6.101], [3.186, 8.755, 11.233], [7.15, 0.744, 10.834], [0.318, 7.854, 7.706], [0.245, 6.421, 8.48], [0.924, 9.651, 13.668], [8.157, 9.908, 6.172], [3.856, 9.906, 13.656], [4.162, 3.597, 8.159], [0.365, 2.114, 14.044], [3.576, 8.568, 12.863], [7.372, 3.883, 5.577], [3.384, 2.216, 7.76], [7.768, 0.681, 8.313], [3.17, 9.232, 7.064], [5.41, 7.195, 6.305], [3.913, 3.923, 9.683], [7.674, 5.603, 9.512], [0.098, 9.282, 14.978], [5.585, 6.609, 7.82], [2.811, 0.039, 6.171], [1.756, 10.47, 10.285], [9.612, 7.793, 6.586], [8.996, 4.578, 7.461], [4.389, 8.449, 6.373], [5.712, 3.369, 7.673], [5.037, 7.839, 12.573], [4.218, 0.049, 23.546], [9.613, 8.732, 20.093], [5.691, 0.05, 22.162], [3.258, 0.084, 19.834], [2.926, 8.807, 23.919], [8.211, 7.048, 21.967], [4.238, 3.2, 17.761], [7.396, 6.904, 18.079], [0.568, 1.678, 18.488], [8.214, 3.549, 21.968], [9.847, 10.468, 18.314], [4.218, 3.55, 23.549], [6.802, 5.302, 22.453], [4.225, 8.638, 19.851], [0.586, 5.417, 17.887], [5.686, 7.051, 22.159], [0.119, 1.799, 23.97], [0.119, 8.801, 23.972], [5.777, 1.742, 18.576], [7.135, 8.786, 20.223], [8.281, 3.625, 19.888], [7.076, 3.39, 18.307], [1.812, 5.329, 20.346], [2.965, 0.051, 21.961], [5.366, 8.798, 23.975], [1.481, 3.612, 18.38], [9.47, 3.549, 23.55], [6.985, 8.503, 15.824], [1.552, 5.304, 22.447], [1.814, 1.822, 20.277], [10.419, 2.173, 16.677], [4.373, 7.295, 16.745], [1.556, 1.802, 22.446], [0.434, 7.053, 22.157], [7.306, 5.68, 15.482], [6.806, 1.8, 22.455], [4.539, 0.163, 18.269], [7.19, 0.238, 18.176], [8.652, 6.908, 16.329], [8.5, 6.991, 19.81], [5.69, 3.551, 22.162], [7.142, 5.354, 20.339], [1.555, 8.802, 22.445], [0.439, 0.051, 22.156], [0.117, 5.301, 23.972], [5.364, 5.301, 23.975], [1.941, 7.208, 18.219], [3.011, 3.602, 19.764], [9.468, 7.05, 23.549], [8.216, 0.044, 21.969], [4.201, 5.373, 19.44], [8.355, 2.27, 14.917], [7.039, 1.727, 20.323], [8.427, 0.033, 19.804], [2.963, 3.552, 21.965], [9.473, 0.048, 23.548], [8.177, 5.302, 23.923], [8.179, 1.802, 23.924], [0.573, 8.902, 18.653], [2.923, 5.306, 23.918], [5.087, 4.21, 15.452], [9.574, 5.142, 19.423], [6.804, 8.8, 22.452], [2.959, 7.06, 21.963], [0.438, 3.552, 22.157], [2.927, 1.803, 23.918], [4.215, 7.052, 23.547], [5.367, 1.8, 23.975], [3.075, 6.994, 19.92], [1.763, 8.803, 20.326], [8.177, 8.8, 23.925], [2.499, 7.419, 16.073], [5.634, 7.035, 14.753], [6.998, 0.31, 15.21], [4.321, 1.965, 20.029], [7.135, 3.9, 13.757], [2.403, 1.248, 13.464], [9.54, 2.006, 19.755], [1.81, 5.669, 16.184], [9.573, 0.067, 15.302], [5.84, 8.788, 18.202], [5.786, 5.155, 17.725], [9.888, 7.311, 18.017], [9.729, 5.248, 16.498], [3.03, 3.222, 12.152], [1.861, 0.071, 18.388], [1.042, 4.769, 13.7], [9.548, 8.302, 11.834], [5.672, 1.775, 16.331], [1.075, 8.91, 16.281]]}, "structure_after_r2SCAN": {"cell_angstrom": [10.5, 10.5, 29.0], "elements": "O Si Si Si O O O Si O O O Si Si O Si O Si Si Si O Si O O Si O O O Si Si O O O O O Si O O Si O O Si O O O O Si O O Si O O O O Si O Si O O O Si Si O O Si O O O O O O O O Hf O O Hf O O O O Hf O O Hf Hf O Hf O O O Hf O Hf O O O O O Hf O Hf O O O Hf O O Hf O O Hf Hf O O Hf O O O O Hf Hf O O O O Hf O Hf O O Hf O O O Hf O O O Hf O Hf O O Hf La La O La La O O O La La O O O O Rb Rb O O", "tags": "111000111110010001101110010110011100010110000011001010110000011100100001212122111212211222111112212121112212111121222211221111222212112222221121111111111111111111", "positions_angstrom": [[2.39, 7.505, 13.698], [4.397, 3.645, 11.281], [6.784, 6.87, 8.898], [1.159, 3.825, 5.813], [6.919, 7.622, 5.829], [6.469, 1.469, 6.05], [10.03, 4.39, 9.818], [8.433, 4.38, 10.298], [2.962, 2.691, 15.09], [9.714, 0.774, 9.969], [4.461, 0.295, 10.833], [8.874, 3.632, 6.139], [10.361, 4.846, 8.314], [6.069, 0.402, 13.138], [3.841, 4.795, 5.617], [1.033, 4.197, 7.4], [7.846, 0.888, 6.728], [8.161, 1.286, 9.747], [3.259, 9.99, 10.071], [4.77, 3.497, 5.218], [5.64, 6.63, 11.637], [7.972, 2.884, 9.793], [9.285, 8.484, 14.611], [8.081, 8.376, 6.713], [1.217, 0.791, 8.05], [8.256, 4.61, 11.845], [1.856, 8.238, 7.231], [4.133, 3.461, 15.832], [0.476, 0.049, 9.252], [8.982, 2.022, 6.432], [10.392, 9.069, 8.683], [5.148, 5.063, 11.672], [6.034, 7.353, 10.248], [6.762, 6.746, 12.772], [2.26, 1.358, 6.947], [3.602, 4.779, 7.216], [3.718, 9.927, 8.441], [9.834, 2.259, 14.839], [2.317, 4.683, 5.025], [5.575, 2.53, 11.573], [5.798, 0.904, 11.656], [7.567, 8.204, 8.272], [1.594, 2.268, 5.799], [10.159, 4.002, 5.187], [4.715, 6.122, 5.296], [6.066, 3.047, 6.101], [2.807, 8.651, 10.93], [7.171, 0.554, 10.802], [0.318, 7.854, 7.706], [0.245, 6.421, 8.48], [0.671, 9.979, 13.335], [8.157, 9.908, 6.172], [3.542, 9.75, 13.378], [4.162, 3.597, 8.159], [0.324, 2.451, 13.618], [3.088, 8.455, 12.554], [7.372, 3.883, 5.577], [3.384, 2.216, 7.76], [7.768, 0.681, 8.313], [3.17, 9.232, 7.064], [5.41, 7.195, 6.305], [4.093, 3.882, 9.707], [7.671, 5.609, 9.414], [-0.156, 9.723, 14.662], [5.585, 6.609, 7.82], [2.811, 0.039, 6.171], [1.758, 10.678, 10.277], [9.612, 7.793, 6.586], [8.996, 4.578, 7.461], [4.389, 8.449, 6.373], [5.712, 3.369, 7.673], [4.469, 7.567, 12.225], [3.874, 0.682, 23.268], [9.281, 9.4, 19.817], [5.347, 0.683, 21.883], [2.909, 0.716, 19.561], [2.582, 9.439, 23.64], [7.867, 7.681, 21.688], [3.903, 3.789, 17.489], [7.061, 7.528, 17.909], [0.251, 2.275, 18.174], [7.87, 4.182, 21.689], [9.505, 11.079, 17.984], [3.874, 4.182, 23.27], [6.458, 5.935, 22.174], [3.857, 9.262, 19.602], [0.256, 5.99, 17.704], [5.342, 7.683, 21.88], [-0.225, 2.432, 23.691], [-0.225, 9.433, 23.693], [5.438, 2.391, 18.318], [6.8, 9.442, 19.977], [7.929, 4.258, 19.62], [6.732, 4.035, 18.038], [1.437, 5.967, 20.052], [2.621, 0.683, 21.682], [5.022, 9.431, 23.696], [1.13, 4.192, 18.159], [9.126, 4.182, 23.271], [6.855, 9.189, 15.823], [1.208, 5.937, 22.168], [1.477, 2.409, 19.991], [10.365, 2.72, 16.279], [4.067, 7.895, 16.424], [1.212, 2.434, 22.167], [0.09, 7.685, 21.878], [6.866, 6.404, 15.444], [6.462, 2.432, 22.176], [4.212, 0.804, 18.019], [6.862, 0.878, 17.902], [8.359, 7.549, 16.199], [8.181, 7.614, 19.585], [5.346, 4.183, 21.883], [6.78, 5.969, 20.074], [1.211, 9.435, 22.166], [0.095, 0.684, 21.877], [-0.227, 5.934, 23.693], [5.02, 5.934, 23.696], [1.607, 7.803, 17.934], [2.676, 4.21, 19.494], [9.124, 7.683, 23.27], [7.872, 0.676, 21.69], [3.827, 5.988, 19.163], [8.315, 2.838, 14.592], [6.702, 2.361, 20.047], [8.109, 0.675, 19.528], [2.619, 4.185, 21.686], [9.129, 0.68, 23.269], [7.833, 5.935, 23.644], [7.835, 2.435, 23.645], [0.255, 9.518, 18.37], [2.579, 5.938, 23.639], [4.72, 4.842, 15.171], [9.224, 5.768, 19.228], [6.46, 9.433, 22.173], [2.615, 7.692, 21.684], [0.094, 4.185, 21.878], [2.583, 2.435, 23.639], [3.871, 7.684, 23.268], [5.023, 2.432, 23.696], [2.712, 7.61, 19.648], [1.411, 9.429, 20.045], [7.833, 9.432, 23.646], [2.164, 7.806, 15.784], [5.451, 7.997, 14.516], [7.027, 0.927, 15.317], [3.983, 2.604, 19.778], [7.038, 4.626, 13.87], [2.332, 1.387, 13.307], [9.19, 2.637, 19.404], [1.497, 6.069, 16.039], [9.471, 0.601, 14.999], [5.497, 9.408, 18.018], [5.418, 5.792, 17.437], [9.576, 7.914, 17.824], [9.343, 5.821, 16.358], [3.104, 3.288, 12.089], [1.54, 0.673, 18.08], [1.218, 4.985, 13.425], [8.992, 8.603, 11.676], [5.461, 2.482, 16.047], [0.824, 9.379, 15.956]]}, "run_times": ["melt and quench of 2 cells with the learned potential PET-MAD, 64 runs (162 atoms): 1,971 to 5,144 s each on 4 vCPUs (AMD EPYC, Intel Xeon).", "r²SCAN relaxation, 126 runs (162 atoms): 99 to 1,410 s each on 16 vCPUs (AMD EPYC, Intel Xeon).", "HSE06 single point, 4 runs (162 atoms): 381 to 1,614 s each on 16 vCPUs (AMD EPYC, Intel Xeon)."]}